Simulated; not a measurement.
{"formula": "K2Ag2ZrSe4", "space_group": "C222", "property": "band gap", "method": {"name": "HSE06, without phonons or spin–orbit coupling, but for the values that name the coupling", "program": "dft", "known_error": "In our tests on nine compounds of Cu with an early transition metal, HSE06 was usually too wide, by 0.3 eV on average, and in two such oxides of Ag it was within 0.25."}, "notes": ["Coordinates of k are in the reciprocal axes of the conventional cell."], "values": {"band_gap_eV": 2.4, "gap_type": "indirect", "valence_top_at": "zone-boundary point k = (0, 0, 0.5)", "conduction_bottom_at": "Γ", "least_direct_gap_eV": 2.7, "least_direct_gap_at": "zone-boundary point k = (0, 0, 0.5)", "band_gap_with_spin_orbit_eV": 2.4}, "structure": {"cell": {"a": 6.131, "b": 13.587, "c": 6.113}, "sites": [["K", "4k", 0.25, 0.25, 0.2605], ["Ag", "2a", 0, 0, 0], ["Ag", "2c", 0.5, 0, 0.5], ["Zr", "2b", 0, 0.5, 0], ["Se", "8l", 0.235, 0.3864, 0.7652]], "relaxed_in": "r²SCAN+rVV10", "starting_structure": "a calculated one from the Open Quantum Materials Database"}, "ground_state": {"method": "r²SCAN+rVV10", "program": "dft", "energy_above_hull_meV_per_atom": 27, "band_gap_eV": 1.93, "magnetic_order": "none"}, "notes_on_the_results": {"notes": ["Spin–orbit coupling doesn't change the gap in r²SCAN on this structure, and so is taken not to change HSE06's."]}, "run_times": {"this_property": ["HSE06 single point with band energies (9 atoms, 36 k-points, bands at 4 k-points): 16 s on 16 vCPUs (AMD EPYC).", "r²SCAN single point, 2 runs (9 atoms): 12 s (36 k-points) and 22 s (144 k-points) on 4 vCPUs (Intel Xeon).", "r²SCAN single point with band energies, 3 runs (9 atoms, 36 k-points): from 14 s (bands at 7 k-points) to 47 s (bands at 64 k-points) on 4 vCPUs (Intel Xeon), summing to 84 s.", "r²SCAN+SOC single point with band energies (9 atoms, 36 k-points, with a search for the band edges over many further k-points): 66 s on 16 vCPUs (Intel Xeon).", "Together these used 30 vCPU-minutes.", "Of these, the runs added for a study of the band edges with spin–orbit coupling (methods run: r²SCAN, r²SCAN+SOC) used 25 vCPU-minutes.", "A calculation may also rest on runs that weren't added for it."]}}